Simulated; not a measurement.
{"formula": "ScCo2Ni4", "space_group": "I4/mmm", "property": "magnetic moments under pressure", "method": {"name": "r²SCAN, from cells of slightly less and more volume with the shape and atoms relaxed, at 0 K", "program": "dft", "known_error": "In our tests of r²SCAN on three strongly magnetic metals, the net moment's fall with pressure was within 12% of the measured one in two of them, but three times too small in YFe₂, and in 29 crystals whose d ln m/d ln V was 1 or more, another meta-GGA found no magnetic order in half, and typically differed by a factor of two in the rest."}, "notes": ["The remaining notes are on the crystal's structure and ground state.", "r²SCAN puts the magnetic metals Cr, Fe and Co too low in energy beside many of their compounds, so one that has been made can seem unstable, most of all where that element is among its competing phases.", "r²SCAN can give a metal moments that are too large, or that the real one lacks, and can choose the wrong order."], "values": {"log_moment_slope_with_log_volume": 0.74, "hydrostatic_bulk_modulus_GPa": 175}, "structure": {"cell": {"a": 6.042, "c": 4.628}, "sites": [["Sc", "2a", 0, 0, 0], ["Co", "4d", 0, 0.5, 0.25], ["Ni", "8h", 0.3029, 0.3029, 0]], "relaxed_in": "r²SCAN", "starting_structure": "a calculated one from the Alexandria database"}, "ground_state": {"method": "r²SCAN", "program": "dft", "energy_above_hull_meV_per_atom": 76, "magnetic_order": "ferromagnetic"}, "notes_on_the_results": {"notes": ["With 2% less and more volume (steps of 0.02 in ln V), and the shape and atoms relaxed, in the same magnetic order, the pressure changes by +3.65 and −3.34 GPa, which is a bulk modulus of 175 GPa. Each 1% of volume changes a by 0.35% and c by 0.30%.", "The integral of the spin density's size, which is 1.02 μB per atom, changes by −1.50% when squeezed and by +1.44% when stretched, so d ln m/d ln V is 0.74. The net moment changes by −0.077 and +0.070 μB per formula unit."]}, "run_times": {"this_property": ["r²SCAN relaxation in a fixed cell, 5 runs (7 atoms, 11×11×11 k-mesh, spin-polarised): from 9 s to 25 s (both of those: 3 steps) on 16 vCPUs, summing to 74 s."]}}